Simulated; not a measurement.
{"formula": "Rb2TlNpO6", "space_group": "I4/mmm", "property": "orbital make-up of the electronic states", "method": {"name": "r²SCAN, with Löwdin's projections of the states", "program": "our DFT code", "known_error": "In our tests on 61 crystals, our DFT code and VASP agreed within 0.05 eV on a centre and 1 point on a share nine times in ten, but another choice of orbitals often changes a share by 10 to 60% of itself, and typically moves a centre by 0.1 eV, or by 0.3 for an early metal's d and 0.7 for a metal's p."}, "notes": ["Our DFT code projects the states on free atoms' orbitals, made orthogonal by Löwdin's method, and our own script averages over energy, so counts and shares are approximate.", "A shell's centre is the mean energy of the middle 80% of its filled states, over all its element's atoms, and its marks are the means around their 10% and 90% points. Its count includes its share of the bonds, so a formally empty shell has one too.", "What a shell has below the lowest energy that is counted, as in the 2s bands of N, O and F, is left out, so its count can be short.", "Energies are from the valence-band top, and states are counted down to −12 eV, or −17 for Rb 4p and Tl 6s. A shell may have gaps between its marks, so its centre is a mean and needn't be a level. Weight in a distant band can pull a mark far out, and the centre too.", "In reality the 5f states of Np are much changed by spin–orbit coupling and by correlation, which are left out, so their figures are only a rough guide.", "The shares of the highest filled and the lowest empty state are means over any states that are degenerate with them. Those within 0.3 eV can differ, since a flatter band nearby can outweigh that state.", "The rest of the states lies in shells that aren't named, such as most elements' outer s, or in no orbital, as between the atoms. Most metals' empty p shells aren't projected on, so their neighbours' counts and shares take in part of that weight.", "The d shell of Np is wide enough to take in part of the neighbours' states, so its weight in the filled states can be too high.", "These states are calculated without spin–orbit coupling, which would split Rb 4p and Tl 6p.", "The remaining notes are on the crystal's structure and ground state.", "Where empty 5f levels set the gap, that in r²SCAN can be far narrower than a hybrid functional's, and we haven't tested it against measurement.", "With spin–orbit coupling a gap in r²SCAN is usually too narrow, so it needn't be nearer the real one than the gap without."], "structure": {"cell": {"a": 6.267, "c": 8.446}, "sites": [["Rb", "4d", 0, 0.5, 0.25], ["Tl", "2a", 0, 0, 0], ["Np", "2b", 0, 0, 0.5], ["O", "4e", 0, 0, 0.2386], ["O", "8h", 0.2827, 0.2827, 0]], "relaxed_in": "r²SCAN", "starting_structure": "a calculated one from the Alexandria database"}, "values": {"filled_shells": {"Rb 4p": {"electrons_per_atom": 5.9, "centre_eV": -8.83, "lower_mark_eV": -9.0, "upper_mark_eV": -8.6}, "Tl 6s": {"electrons_per_atom": 0.9, "centre_eV": -5.01, "lower_mark_eV": -8.2, "upper_mark_eV": -2.2}, "Tl 6p": {"electrons_per_atom": 0.7, "centre_eV": -2.96, "lower_mark_eV": -6.1, "upper_mark_eV": -1.0}, "Np 6d": {"electrons_per_atom": 1.8, "centre_eV": -3.13, "lower_mark_eV": -5.7, "upper_mark_eV": -2.5}, "Np 5f": {"electrons_per_atom": 3.6, "centre_eV": -2.09, "lower_mark_eV": -3.1, "upper_mark_eV": -0.6}, "O 2p": {"electrons_per_atom": 4.7, "centre_eV": -1.93, "lower_mark_eV": -3.9, "upper_mark_eV": -0.3}}, "shares_within_0.3_eV_of_the_valence_band_top_percent": {"O 2p": 83, "Np 5f": 9, "the rest": 8}, "shares_within_0.3_eV_of_the_conduction_band_bottom_percent": {"Np 5f": 100}, "shares_of_the_highest_filled_state_percent": {"O 2p": 75, "Np 5f": 15, "Tl 6s": 1, "the rest": 10}, "shares_of_the_lowest_empty_state_percent": {"Np 5f": 100}}, "ground_state": {"method": "r²SCAN", "program": "our DFT code", "energy_above_hull_meV_per_atom": 40, "magnetic_order": "none"}, "notes_on_the_results": {"notes": ["The highest energy at which Rb 4p holds most of the states is −8.68 eV, and the next band begins 2.70 eV above that."]}, "run_times": {"this_property": ["Our DFT code, r²SCAN single point with density of states (10 atoms, 6×6×6 k-mesh, 13×13×13 k-mesh for the density of states): 8 s on 16 vCPUs (AMD EPYC)."]}}